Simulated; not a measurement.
{"formula": "Cu2AlGeTe4", "space_group": "I-42m", "property": "electric field gradients and quadrupole couplings", "method": {"name": "r²SCAN+rVV10", "program": "dft", "known_error": "In our tests on 74 crystals, 83 quadrupole couplings of various elements lay typically 10% from the measured ones, and within 25% four times in five, though small ones can be far off."}, "notes": ["The gradients are for atoms at rest. Vzz is the tensor's principal value of largest size. A coupling is the size of eQVzz/h, for the isotope's tabulated quadrupole moment Q (Stone, IAEA, INDC(NDS)-0833, 2021).", "Spin–orbit coupling is left out, which can move the gradients at and beside Te. In our tests it moved some heavy elements' by next to nothing, and Bi's in Bi₂Se₃ by over half."], "caution": "Some of these results are doubtful; see the notes after them.", "values": {"sites": {"Cu": {"Vzz_1e21_V_per_m2": -0.57, "asymmetry": 0.0, "Vzz_axis": "along c", "isotope": "63Cu", "quadrupole_coupling_size_MHz": 3.03, "highest_NQR_line_MHz": 1.52}, "Al": {"Vzz_1e21_V_per_m2": -0.56, "asymmetry": 0.0, "isotope": "27Al", "quadrupole_coupling_size_MHz": 2.0, "highest_NQR_line_MHz": 0.6}, "Ge": {"Vzz_1e21_V_per_m2": 0.43, "asymmetry": 0.0, "isotope": "73Ge", "quadrupole_coupling_size_MHz": 2.02, "highest_NQR_line_MHz": 0.337}, "Te": {"Vzz_1e21_V_per_m2": 26.3, "asymmetry": 0.88}}}, "structure": {"cell": {"a": 6.08, "c": 12.052}, "sites": [["Cu", "4d", 0, 0.5, 0.25], ["Al", "2a", 0, 0, 0], ["Ge", "2b", 0, 0, 0.5], ["Te", "8i", 0.2394, 0.2394, 0.1352]], "relaxed_in": "r²SCAN+rVV10", "starting_structure": "a calculated one from the Alexandria database"}, "ground_state": {"method": "r²SCAN+rVV10", "program": "dft", "energy_above_hull_meV_per_atom": 71, "magnetic_order": "none"}, "notes_on_the_results": {"notes": ["By Löwdin's projections, Cu's d orbitals hold 9.83 electrons, and dxy + dx²−y² − (dxz + dyz)/2 − dz² is −0.02, with z along the axis of Vzz. These counts move charge from anions to cations, so they compare only between sites with like neighbours, and to about 0.03 electron. A positive imbalance makes Vzz more positive, but uneven p orbitals, which aren't counted, often outweigh it.", "At Al, Ge and Te, a coarser mesh of k-points may change the gradient by up to a quarter, or by 0.04 × 10²¹ V/m² where it is small.", "Where the asymmetry is near 1, Vzz's sign and axis say little."]}, "run_times": {"this_property": ["r²SCAN+rVV10 single point with electric field gradients, 2 runs (8 atoms): 18 s (864 k-points) and 27 s (2,025 k-points) on 16 vCPUs (AMD EPYC).", "r²SCAN+rVV10 single point (8 atoms, 392 k-points): 37 s on 4 vCPUs (AMD EPYC).", "Together these used 14 vCPU-minutes."]}}